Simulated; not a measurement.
{"material": "amorphous C₆₁Si₃₃H₆ at 2.788 g/cm³", "nominal_atomic_percent": {"C": 61.0, "H": 6.0, "Si": 33.0}, "how_its_cells_were_made": "Learned potentials (NEPs) cooled 6 melts of about 103 atoms (starting temperature 4000 K) at 8.7 to 8.8 K/ps, at the stated density. Of several coolings of each, the amorphous one of lowest energy was annealed by the learned potential PET-MAD. The amorphous ones were 4 from the NEP fitted to PBEsol. VASP, in r²SCAN+rVV10 without spin, then relaxed each glass's atoms at 0 K. Springs hindered gas molecules from forming while it was hot. The density is an input. So fast a quench leaves far more dangling bonds than a real film has, and the composition may really crystallise or unmix.", "cell": "Number 1 of 4. One cell's values scatter about the glass's.", "atoms_in_the_cell": {"C": 63, "H": 6, "Si": 34}, "structure": {"method": "A learned potential's quench, last relaxed in r²SCAN+rVV10 by our DFT code.", "cubic_cell_side_angstrom": 10.076, "positions_angstrom": {"C": [[4.6, 9.01, 7.11], [5.79, 9.16, 7.96], [3.57, 1.83, 7.47], [6.24, 0.45, 3.46], [0.23, 2.34, 8.64], [8.88, 10.01, 9.96], [0.1, 7.81, 2.08], [6.37, 3.8, 2.12], [8.7, 9.77, 4.65], [5.61, 7.72, 3.69], [0.07, 6.12, 4.34], [0.14, 1.54, 1.19], [3.03, 1.43, 3.86], [4.05, 1.85, 0.78], [8.88, 2.12, 0.89], [10.06, 5.12, 3.14], [3.17, 8.03, 8.84], [6.38, 0.44, 7.65], [7.48, 5.2, 9.72], [2.6, 4.25, 8.98], [9.66, 8.21, 6.99], [5.1, 8.43, 2.43], [4.43, 5.44, 4.34], [8.99, 2.38, 9.37], [6.95, 8.19, 8.43], [7.71, 9.16, 5.73], [8.09, 1.16, 4.85], [3.15, 7.13, 2.97], [3.19, 2.93, 6.3], [2.1, 6.01, 6.6], [7.91, 4.63, 5.15], [3.23, 8.64, 7.47], [5.04, 5.23, 7.4], [7.31, 7.17, 7.31], [5.86, 2.28, 5.16], [3.89, 4.4, 3.65], [7.79, 6.06, 0.75], [7.88, 9.25, 1.05], [1.75, 8.63, 4.79], [0.66, 4.98, 0.57], [1.07, 0.83, 6.24], [5.26, 7.7, 0.88], [8.19, 1.26, 9.88], [8.22, 1.64, 6.3], [6.3, 4.3, 7.56], [0.35, 0.33, 0.24], [3.48, 6.06, 1.74], [4.9, 6.42, 1.4], [1.22, 1.17, 9.14], [4.59, 9.69, 5.76], [3.32, 4.57, 2.27], [2.84, 9.38, 1.53], [6.81, 1.41, 4.36], [5.08, 0.71, 0.41], [8.27, 7.77, 6.26], [1.79, 7.51, 9.38], [1.16, 2.18, 1.82], [0.41, 3.33, 5.32], [9.81, 5.28, 7.71], [3.6, 8.61, 2.66], [7.74, 0.29, 6.96], [7.06, 7.06, 3.43], [4.19, 6.87, 4.13]], "H": [[5.0, 5.85, 8.32], [8.41, 3.25, 9.09], [6.39, 6.95, 6.77], [3.87, 7.18, 8.82], [5.11, 5.17, 5.14], [5.14, 5.97, 6.61]], "Si": [[6.24, 3.84, 9.4], [7.02, 3.38, 6.11], [2.27, 5.83, 0.13], [8.25, 6.4, 4.82], [7.89, 5.46, 7.91], [2.98, 2.36, 9.28], [1.84, 2.15, 5.21], [1.19, 8.75, 0.81], [4.76, 3.51, 1.29], [9.12, 3.77, 4.07], [6.39, 1.41, 9.34], [0.29, 9.39, 5.62], [6.57, 5.67, 2.15], [2.86, 7.5, 5.83], [9.93, 2.14, 6.73], [2.74, 1.2, 2.01], [8.49, 8.64, 2.78], [3.24, 4.6, 7.25], [1.24, 7.37, 3.54], [0.76, 6.9, 7.8], [1.32, 4.07, 2.09], [2.22, 0.42, 7.58], [9.58, 6.05, 1.55], [7.96, 2.99, 2.26], [7.06, 7.77, 0.21], [0.56, 5.12, 5.92], [8.59, 9.24, 8.21], [5.09, 1.22, 6.58], [6.17, 9.99, 1.82], [3.26, 9.7, 4.34], [4.19, 2.78, 4.58], [0.7, 4.19, 8.94], [4.14, 9.08, 0.1], [6.07, 9.21, 4.73]]}}, "density": {"method": "It's an input.", "g_per_cm3": 2.79}, "pressure": {"method": "The static pressure at that density, in r²SCAN+rVV10 by our DFT code.", "known_error": "It was within 1.5 GPa of VASP's in 19 films. It depends on the quench, and isn't a prediction of a deposited film's stress.", "gpa": -6.6}, "thermal_conductivity": {"method": "Calculated by the harmonic theory of Allen and Feldman, in r²SCAN+rVV10 without spin, by our plane-wave PAW DFT code. That relaxed the cell's atoms again at its volume, to 0.003 eV/Å, and found its force constants by perturbation theory, at 500 eV and the k-point (¼, ¼, ¼). They were interpolated to 4×4×4 wavevectors. The long-ranged forces of the Born charges are left out in this cell, where the filled and empty levels at that k-point, which may be a defect's, lie within 0.5 eV, and the levels there are smeared by 0.05 eV. A mode's diffusivity sums its couplings to the others by the heat flux, and we gave that sum's delta function a Gaussian's standard deviation of 2 meV, which is four spacings of the lower half of the modes. The modes have Bose–Einstein statistics, and the structure is frozen at every temperature. Anharmonicity, the long free paths of sound waves, any electrons' heat and a film's interfaces are left out.", "known_error": "It failed its check, and can read far too low. For 17 films of silicon nitride, silicon and carbon at room temperature, it gave a median 0.7 of the measured value, and 0.4 to 1.0 for eight in ten. It told them apart no better than one constant does. Hydrogenated silicon came out at a third of the measured value, and a bulk diamond-like carbon at under a tenth. Three carbon films read 0.8 to 1.5 at room temperature, and 0.4 to 0.9 at 100 K.", "cautions": ["Some of these results are doubtful; see the notes after them."], "at_300_k_w_per_m_k": 1.3, "along_x_y_and_z_at_300_k_w_per_m_k": [1.33, 1.32, 1.25], "by_temperature_w_per_m_k": {"100 K": 0.508, "150 K": 0.818, "200 K": 1.04, "250 K": 1.19, "300 K": 1.3, "400 K": 1.43, "500 K": 1.5, "600 K": 1.54}, "notes_on_the_results": {"cautions": ["In this cell, halving or doubling the Gaussian changes the value at 300 K by 14%.", "In this cell, halving or doubling the Gaussian changes the value at 100 K by 30%."]}}, "notes_on_the_results": {"remarks": ["2 of the 6 melts ended with crystallites or stacked layers, and are left out."]}, "run_times": ["r²SCAN+rVV10 relaxation, perturbation theory and Allen–Feldman sums in our DFT code (103 atoms): 461 s on 16 vCPUs (AMD EPYC)."]}